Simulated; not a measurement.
{"formula": "Sr3ScCrO6", "space_group": "R-3c", "property": "vacancy", "of": {"defect": "O vacancy", "charge": 0}, "method": {"name": "r²SCAN+U (U = 1 eV on Cr) supercell, relaxed in a fixed cell", "program": "dft", "known_error": ""}, "notes": ["It is in an antiferromagnetic supercell of 88 atoms that repeats every 10.9 Å.", "With a U, the energy of elemental O has a shift that is fitted to measured formation enthalpies.", "In the compound the chemical potential of O is at most its element's, and wherever it is lower, the vacancy costs less by as much.", "Only the neutral defect was calculated, though in a crystal with a gap a charged one may cost less.", "The remaining notes are on the crystal's structure and ground state.", "In our tests on oxides, the gap in r²SCAN with a U missed measured ones by 0.5 eV on average, and was about as often too wide as too narrow.", "r²SCAN+U can choose the wrong magnetic order, or give one to a crystal that really has none."], "values": {"formation_energy_with_its_atom_put_in_its_element_eV": 6.38, "element_as": "O₂'s fitted energy", "change_of_net_moment_muB": 0.0}, "structure": {"cell": {"a": 9.696, "c": 10.926}, "sites": [["Sr", "18e", 0.3659, 0, 0.25], ["Sc", "6a", 0, 0, 0.25], ["Cr", "6b", 0, 0, 0], ["O", "36f", 0.0194, 0.1698, 0.3846]], "relaxed_in": "r²SCAN+U (U = 1 eV on Cr)", "starting_structure": "a calculated one from the Materials Cloud three-dimensional crystals database, as copied in the data set Massive Atomic Diversity"}, "ground_state": {"method": "r²SCAN+U", "program": "dft", "energy_above_hull_meV_per_atom": 0, "magnetic_order": "antiferromagnetic"}, "notes_on_the_results": {"notes": ["Relaxing moves the nearest atoms: 1 Cr by 0.09 Å inwards; 1 Sc by 0.09 Å outwards.", "The crystal's gap in r²SCAN+U is 3.31 eV, and the vacancy leaves 2.0 electrons in it, about 0.4 eV above the valence band, and 1.0 electrons in it, about 1.3 eV above the valence band, and 1.0 electrons in it, about 1.8 eV above the valence band. Further filled levels lie up to about 0.3 eV above the valence band.", "Taken as a simple anion's, the vacancy frees two electrons. A U can hold them on single atoms, so relaxations were started with them on chosen atoms, and with none chosen. In the lowest, they go partly to 1 Cr at 2.0 Å from the empty site. The moment within that atom's sphere is 2.7 μB, against 2.4 in the crystal. Every start ended in that state. Other placements may be lower.", "A learned potential (PET-OMat) gave DFT its first guess, and found no other low minimum by pushing the atoms around this vacancy."]}, "run_times": {"this_property": ["The learned potential PET-OMat, relaxations of a supercell with a vacancy (87 atoms, 1 defect position): 34 s on 16 vCPUs (AMD EPYC).", "r²SCAN+U relaxation in a fixed cell, 4 runs (4 k-points, spin-polarised): from 47 s (88 atoms, 5 steps) to 91 s (87 atoms, 5 steps) on 16 vCPUs (AMD EPYC), summing to 4.7 min.", "r²SCAN+U single point (22 atoms, 16 k-points, spin-polarised): 13 s on 4 vCPUs (AMD EPYC).", "r²SCAN+U single point, 2 runs (spin-polarised): 11 s (22 atoms, 108 k-points) and 3.2 min (87 atoms, 3×3×3 k-mesh) on 16 vCPUs (AMD EPYC).", "Together these used 2.3 vCPU-hours.", "Its runs, timed or not, include those on the perfect crystal, but not any shared ones behind its element's energy."]}}